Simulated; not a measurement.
{"material": "amorphous Ti₅₆Zr₄₄ oxide", "nominal_atomic_percent": {"O": 66.67, "Ti": 18.67, "Zr": 14.67}, "how_its_cells_were_made": "The learned potential PET-MAD-S 1.6 cooled 6 melts of about 102 atoms (starting temperature 3400 to 4200 K) at 76 to 92 K/ps, with its pressure corrected to DFT's, to 45% of their starting temperature, and then to 300 K in a few ps. VASP, in r²SCAN+rVV10 without spin, then relaxed each glass's atoms and volume at 0 K. Springs kept the hot anions from pairing. So fast a quench leaves more disorder than a real glass has, and the composition may really crystallise or unmix.", "cells": 6, "density": {"method": "The volume that VASP's r²SCAN+rVV10 gave after the learned potential's quench.", "known_error": "It was 4% from the measured density (root mean square) in 45 oxide glasses and dense films.", "g_per_cm3": 4.77}, "thermal_conductivity": {"method": "Calculated by the harmonic theory of Allen and Feldman, in r²SCAN+rVV10 without spin, by our plane-wave PAW DFT code. That relaxed each cell's atoms again at its volume, to 0.003 eV/Å, and found its force constants by perturbation theory, at 500 eV and Γ. They were interpolated to 4×4×4 wavevectors, with the long-ranged forces of the Born charges. A mode's diffusivity sums its couplings to the others by the heat flux, and we gave that sum's delta function a Gaussian's standard deviation of 1.2 meV, which is four spacings of the lower half of the modes. The modes have Bose–Einstein statistics, and the structure is frozen at every temperature. Anharmonicity, the long free paths of sound waves, any electrons' heat and a film's interfaces are left out.", "known_error": "It usually reads low, and it failed its check on films. For about 55 bulk oxide glasses at room temperature, it gave a median 0.8 of the measured value, and 0.65 to 1.1 for eight in ten. About a quarter of those were measured as diffusivities, which we multiplied by our own heat capacities. For 19 oxide and nitride films the median was 0.8 too, but that range was 0.5 to 1.6, and it predicted the changes between one laboratory's films no better than assuming none. In–Zn and In–Ga–Zn oxides read 0.45 to 0.75, and no oxide of Hf or Zr could be checked. Other temperatures are nearly unchecked, and the cold values can be much lower still, as Si₃N₄'s was at 100 K.", "numerical_tests": "In tests on three to fourteen oxide cells each, other k-points, a higher cutoff or HSE06 moved the value at 300 K by under 2%. Twice the atoms moved Al₂O₃'s by 2%, and SiO₂'s by −1 ± 8%. VASP's force constants, with our own sum, agreed within 3% in two cells.", "at_300_k_w_per_m_k": 1.15, "its_standard_error_over_the_cells": 0.01, "by_cell_at_300_k_w_per_m_k": {"1": 1.19, "2": 1.11, "3": 1.17, "4": 1.16, "5": 1.15, "6": 1.12}, "thermal_diffusivity_at_300_k_mm2_per_s": 0.433, "by_temperature_w_per_m_k": {"100 K": 0.508, "150 K": 0.754, "200 K": 0.934, "250 K": 1.06, "300 K": 1.15, "400 K": 1.26, "500 K": 1.32, "600 K": 1.36}}, "minimum_thermal_conductivity": {"method": "Cahill and Pohl's formula, for comparison, with the speeds of sound from Voigt's averages of VASP's r²SCAN+rVV10 elastic constants. For those a learned potential proposed how the ions follow a strain.", "known_error": "For about 75 oxides and nitrides, the value at 300 K was a median 1.0 times the measured one, and 0.7 to 1.6 for eight in ten. Such cells' Young's moduli average about a fifth under the measured ones, so the speeds are probably a tenth low.", "longitudinal_and_transverse_speeds_km_per_s": [6.64, 3.39], "at_300_k_w_per_m_k": 1.2, "at_high_temperature_w_per_m_k": 1.5}, "thermodynamics": {"method": "Our harmonic sums over the same r²SCAN+rVV10 modes of our DFT code, at constant volume.", "known_error": "They weren't checked against measurements. They leave out anharmonicity, expansion, the glass transition and the configurational entropy.", "heat_capacity_j_per_g_k": {"100 K": 0.198, "150 K": 0.325, "200 K": 0.426, "250 K": 0.502, "300 K": 0.558, "400 K": 0.628, "500 K": 0.668, "600 K": 0.693}, "vibrational_entropy_at_300_k_j_per_k_and_mole_of_atoms": 17.3, "zero_point_energy_mev_per_atom": 72.5}, "vibrations": {"method": "Our sums over the same harmonic r²SCAN+rVV10 modes and Allen–Feldman diffusivities of our DFT code, with the cells pooled. A participation ratio is 1 where all atoms share a mode's energy equally.", "known_error": "They weren't checked against measurements. In four cells of various glasses, VASP's wavenumbers agreed within about 5 cm⁻¹ (root mean square). So small a cell describes the lowest band poorly, and overstates a localised mode's participation ratio.", "columns": ["per cent of the modes", "their mean diffusivity in mm²/s", "per cent of the conductivity at 300 K", "their mean participation ratio at Γ", "per cent of the infrared intensity at Γ, by the Born charges of every cell"], "by_wavenumber_per_cm": {"0 to 50": [0.7, 1.533, 3.5, 0.2, 0.1], "50 to 100": [3.9, 0.742, 9.0, 0.28, 0.6], "100 to 150": [7.4, 0.561, 12.6, 0.32, 1.6], "150 to 200": [8.5, 0.495, 12.4, 0.38, 3.6], "200 to 250": [8.9, 0.457, 11.5, 0.45, 7.7], "250 to 300": [9.1, 0.426, 10.5, 0.47, 10.8], "300 to 350": [8.9, 0.403, 9.2, 0.49, 12.6], "350 to 400": [8.1, 0.389, 7.6, 0.48, 11.9], "400 to 450": [7.9, 0.35, 6.2, 0.43, 10.9], "450 to 500": [7.4, 0.324, 4.9, 0.41, 10.4], "500 to 550": [6.9, 0.299, 3.9, 0.38, 8.6], "550 to 600": [5.7, 0.295, 2.9, 0.36, 7.4], "600 to 650": [4.3, 0.268, 1.8, 0.32, 5.1], "650 to 700": [3.0, 0.269, 1.1, 0.31, 2.5], "700 to 750": [3.2, 0.316, 1.2, 0.31, 2.2], "750 to 800": [2.9, 0.288, 0.9, 0.25, 1.4], "800 to 850": [2.2, 0.226, 0.5, 0.15, 1.3], "850 to 900": [0.9, 0.164, 0.1, 0.07, 0.8], "900 to 950": [0.2, 0.204, 0.0, 0.05, 0.4]}}, "dielectric_response": {"method": "Perturbation theory in r²SCAN+rVV10 by our DFT code, on a shifted 2×2×2 mesh, with the ions' part from the harmonic modes at Γ. One soft mode can dominate that part in a cell, so these are medians over every cell.", "known_error": "These weren't themselves checked against measurements. In 356 oxide cells both constants were a median 2% above those of a method in VASP, whose static constant erred by about 25% against measured oxides. That one was 1.6 to 1.8 times too high for five of nine films with much La or Zr, and only 0.4 to 0.6 of the four highest measured constants, those of Nb₂O₅, SrTa₂O₆, LaLuO₃ and a bismuth borate.", "electronic_dielectric_constant": 5.29, "static_dielectric_constant": 27.6, "mean_born_charges_e": {"O": -2.62, "Ti": 5.07, "Zr": 5.49}}, "run_times": ["r²SCAN+rVV10 relaxation, perturbation theory with a field and Allen–Feldman sums in our DFT code, 6 runs (102 atoms): 360 to 712 s each on 16 vCPUs (AMD EPYC)."]}